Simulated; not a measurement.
{"formula": "In3PO4", "space_group": "P6_3", "property": "point defect", "of": {"defect": "Ho on In's site"}, "method": {"name": "r²SCAN supercell at one k-point, searched from several starting structures in PBEsol, corrected for its size, and set against HSE06's band edges, with the 4f electrons of Ho held in the core, as many as Ho³⁺ has", "program": "VASP 6.6.1, with our DFT code for the band edges and the permittivity, and pydefect 0.10.1 for the correction", "known_error": "This sort of defect wasn't checked systematically, but donors' levels deeper than 0.1 eV were 0.4 eV from measured ones on average, and anion vacancies' 0.6 eV; any level at which the 4f shell of Ho gains or loses an electron is missing, and so is any charge that needs one; formation energies were 0.5 eV off for Schottky and Frenkel pairs, nearly all in halides, and a like calculation of neutral oxygen vacancies was 0.8 eV off."}, "notes": ["Charges from +2 to 0 were calculated, in a supercell of 48 atoms whose images lie 9.6 Å apart. There, at one mean-value k-point, away from Γ, VASP relaxed twelve defect structures with PBEsol, and then, with r²SCAN, the best at each charge that the defect held. A relaxation stops, often at its first step in the second functional, once it is predicted to gain under 4 meV more in the first or 8 meV in the second, and that gain is counted. One that runs out of steps may have up to 50 meV left. The size correction (after Kumagai and Oba) uses a static permittivity of 19.4 to 19.8 by axis.", "Only the nearest neighbours are listed, so longer bonds may be left out.", "The remaining notes are on the crystal's structure and ground state.", "The gap of an oxide of Zn, Cd, In or tetravalent Sn in r²SCAN is often half the real one."], "caution": "Some of these results are doubtful; see the notes after them.", "structure": {"cell": {"a": 8.324, "c": 4.835}, "sites": [["In", "6c", 0.0871, 0.351, 0], ["P", "2b", "1/3", "2/3", 0.5107], ["O", "2b", "1/3", "2/3", 0.1896], ["O", "6c", 0.1319, 0.5513, 0.6177]], "relaxed_in": "r²SCAN", "starting_structure": "a calculated one, made by putting other elements into a structure from the Materials Project or the Crystallography Open Database and relaxing it with the learned potential PET-OMat"}, "values": {"stable_charges": null, "transition_levels": null, "formation_energy_with_fermi_level_at_valence_band_top_eV": null, "formation_energy_with_fermi_level_in_mid_gap_eV": null}, "ground_state": {"method": "r²SCAN", "program": "our DFT code", "energy_above_hull_meV_per_atom": 51, "magnetic_order": "none"}, "notes_on_the_results": {"notes": ["The band edges are HSE06's, by our DFT code, 1.2 eV apart. Aligned by the mean electrostatic potential, HSE06's valence-band top lies 0.13 eV below r²SCAN's, and its conduction-band bottom 0.12 eV above r²SCAN's, whose gap is 0.93 eV with the supercell's settings. Unless it is said below, a deep level stays put while those edges move, so its depth changes by that edge's shift.", "The defect's levels aren't settled, since at a charge of +2, +1 and 0 the whole cell rearranged. Started from the same rearrangement, the perfect supercell gains nothing that matters in PBEsol, so the rearrangement is the defect's own, and reaches too far for this cell.", "The study goes on without counting those runs of the defect, so none of the numbers below is settled. That leaves no calculated state at a charge of 0, though one there may be stable. It may lie far lower, so any formation energy below may be far too high, and any charge beyond those that were calculated is a guess. As the Fermi level rises through the gap, the defect's charge goes from +2 to +1, then 0. (+2/+1) lies 0.47 eV above the valence-band top and 0.72 eV below the conduction-band bottom. (+1/0) isn't settled: at a charge of 0, a state that holds its electron may be missing. It isn't known whether the defect can turn negative.", "At a charge of +2, it has 4 O at 2.14 to 2.37 Å, where In had 3 O at 2.39 to 2.56 Å, and lies 0.5 Å off the site. At a charge of +1, with one unpaired electron and 67% of the atoms' spin on four In and one Ho, it has 4 O at 2.12 to 2.38 Å, where In had 3 O at 2.39 to 2.56 Å, and lies 0.5 Å off the site.", "Formation energy, not settled: 4.23 eV with the Fermi level in mid-gap (3.17 eV at the valence-band top and 4.81 eV or less at the conduction-band bottom), under the conditions of growth that favour the defect most, with chemical potentials, counted from the elements at 0 K, of −6.41 eV for Ho and 0.00 eV for In, in equilibrium with elemental In, solid In₃(PO₄)₂ from the Materials Project and solid HoPO₄ from the Materials Project. These energies put the crystal 51 meV per atom above its competing phases of other formulas, so it is taken as level with them, which narrows the chemical potentials' range or fixes them.", "At a charge of +2 the defect can capture an electron from the conduction-band bottom, which frees 0.72 eV. Its luminescence isn't settled, since its levels aren't, so these numbers are only for information. The atoms then move, by 6.5 amu^½ Å in mass-weighted distance, and give 0.48 eV to phonons, so the emission peaks at 0.23 eV. Of that relaxation, 0.21 eV is the correction for the cell's size, mostly for the ions' polarisation beyond it. The motion and its forces are only those within the cell. By the forces that set off that motion, the phonons' mean energy is 20 meV, and so the Huang–Rhys factor is 24. That makes the band 0.23 eV wide at half its height in the cold, and 0.38 eV at 300 K. The two states' parabolas cross 0.03 eV up, which is the classical barrier to capture without light. Any error in HSE06's gap passes into these energies.", "At a charge of +2, +1 and 0 at least one starting structure didn't settle, or rearranged the whole cell, and is left out. The 4f electrons of Ho are held in the core, so any band edge, level or trapping that they would bring is left out.", "These further numbers aren't settled. States at a charge of +2, +1 and 0 aren't counted, since the whole cell rearranged. If they are counted, then by r²SCAN's own states, at +2, +1 and 0, the metastable (+1/0) lies 0.19 eV above the valence-band top, (+2/0) lies 0.32 eV above the valence-band top and the uncounted state at a charge of +1 misses being stable by 0.13 eV. The formation energy in mid-gap is then 3.49 eV, under the conditions of growth that favour the defect most."]}, "run_times": {"this_property": ["Our DFT code, r²SCAN single point (16 atoms, 45 k-points): 10 s on 4 vCPUs (Intel Xeon).", "Our DFT code, HSE06 single point with band energies (16 atoms, 96 k-points, bands at 4 k-points): 3.0 min on 16 vCPUs (AMD EPYC).", "Our DFT code, r²SCAN single point with band energies (16 atoms, 96 k-points, bands at 4 k-points): 21 s on 4 vCPUs (AMD EPYC).", "Our DFT code, r²SCAN DFPT Γ-point phonons, permittivity and Born charges with their ground state (16 atoms, 96 k-points, further k-points of its own for the field's response): 85 s on 16 vCPUs (AMD EPYC).", "pydefect, finite-size charge corrections, 13 runs: 2 to 4 s each on 4 vCPUs, summing to 30 s.", "Its runs, timed or not, include those on the perfect crystal, and any on an element, but not those behind its hull of competing phases."]}}